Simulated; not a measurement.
{"formula": "ZnSi2P3", "space_group": "Imm2", "property": "optical response and colour of a metal", "method": {"name": "r²SCAN", "program": "dft", "known_error": "In our tests on 21 metals, its reflectance near 633 nm missed the measured one by 4 percentage points in the median, but by 19 to 28 in copper, TiN and AuAl₂, and in an earlier test by 38 in VN."}, "notes": ["The spectrum is that of independent particles, without local fields or spin–orbit coupling. The free electrons' damping isn't calculated, but taken as 0.1 eV. The transitions between bands are smeared by 0.1 eV, and their lifetimes, which would smooth peaks and dips, are left out.", "A reflectance is a flat surface's at normal incidence, and the colour is that of its mirror reflection in daylight. They and ε are means over polarisations. The film is free-standing and has that mean ε, and the sunlight is AM1.5G. The sphere is far smaller than the wavelength, and a value for a range is a mean over photon energy. The dip is the lowest clear local minimum from 390 to 750 nm, and its place is only rough.", "The lowest plasmon is taken as the first energy at which ε₁ rises through zero with an ε₂ under 2, or under 5 if that zero is sharp. The strongest peak of energy loss can lie far higher. Over 8 eV ε₁ often grazes zero, so the plasmon can be many eV wide, and another zero could have counted. Its energy hasn't been tested against measurement."], "caution": "Some of these results are doubtful; see the notes after them.", "structure": {"cell": {"a": 4.094, "b": 11.063, "c": 4.955}, "sites": [["Zn", "2a", 0, 0, 0], ["Si", "4d", 0, 0.3309, 0.003], ["P", "2b", 0, 0.5, 0.2584], ["P", "4d", 0, 0.1721, 0.2902]], "relaxed_in": "r²SCAN", "starting_structure": "a calculated one from the Alexandria database"}, "values": {"unscreened_plasma_energy_of_free_electrons_eV": 4.27, "least_unscreened_plasma_energy_over_polarisations_eV": 1.15, "polarisation_of_plasmon_and_onset": "along a", "lowest_plasmon_eV": 17.96, "interband_onset_eV": 1.74, "reflectance_percent": {"450 nm": 31, "550 nm": 29, "633 nm": 29, "650 nm": 32}, "permittivity_at_633_nm": {"ε1": 8.2, "ε2": 2.5}, "dip_in_reflectance": {"wavelength_nm": 600, "reflectance_percent": 28}, "interband_ε2": {"0.5 eV": 2.1, "0.75 eV": 0.81, "1 eV": 1.4, "1.25 eV": 0.68, "1.5 eV": 0.46, "2 eV": 2.4, "3 eV": 3.9, "5 eV": 15}, "colour_CIELAB": {"L*": 61, "a*": 2, "b*": -3, "C*": 4}, "sunlight_absorbed_by_an_opaque_piece_percent": 60, "daylight_through_a_10_nm_film_percent": 63, "width_of_hyperbolic_range_eV": 1.42, "absorption_of_a_small_sphere_in_water_um2_per_um3": {"400 to 700 nm": 9.3, "700 to 1350 nm": 4.3}, "mean_interband_ε2_from_800_to_2500_nm": 0.95}, "ground_state": {"method": "r²SCAN", "program": "dft", "energy_above_hull_meV_per_atom": 106, "magnetic_order": "none"}, "notes_on_the_results": {"notes": ["The free electrons' plasma energy is 4.27 eV (7.2 along a, 1.2 along b and 1.5 along c). The plasmon is given for light polarised along a, where the crystal conducts best. That polarisation's ε₁ first rises through zero at 1.97 eV, but with an ε₂ of 3.0 that is too damped to count as a plasmon. With such a loss a zero counts only if its width is under a fifth of its energy, and this one's width is 0.41 eV. The lowest zero that is sharp, or has little loss, is the plasmon at 17.96 eV.", "Up to 8 eV, the mean ε₂ of the transitions between bands has local peaks of 1.4 at 1.0 eV and 24 at 4.4 eV. For light polarised along a, the ε₂ of the transitions between bands first reaches 1 at 1.74 eV. A clear window, in which it stays under 1 just above the plasmon, is looked for only where the plasmon lies under 5 eV.", "At 633 nm, by axis, ε is −0.17 + 2.9i along a, 13 + 2.0i along b and 12 + 2.5i along c. Depending on the polarisation, it reflects 25% along a, 32% along b and 31% along c, a contrast of 7 points.", "Between 0.5 and 5 eV, a small sphere of it in water absorbs with its most prominent peak at 1.77 eV, where its cross-section for each volume is 31 μm² per μm³ and ε is −3.7 + 2.1i for the polarisation that absorbs most. The sphere's plasmon needs ε₁ near −3.5 and a small ε₂.", "From 0.41 eV to 1.83 eV the crystal is hyperbolic: ε₁ is negative for one polarisation and positive for another, and in both larger in size than ε₂. The loss matters least at 1.05 eV, where ε is −36 + 4.8i along a, 9.8 + 3.4i along b and 7.8 + 0.69i along c. Its lower end is set by the positive ε₁, and just beyond it ε is 3.3 + 3.7i along b. Its upper end is set by the negative ε₁, and just beyond it ε is −2.2 + 2.3i along a.", "Its free electrons move almost only along one direction. Such a metal often opens a gap by a Peierls distortion, which needs a larger cell or less symmetry than the relaxation allows."]}, "run_times": {"this_property": ["r²SCAN single point with independent-particle optics (6 atoms, 576 k-points, 53 bands, k·p interpolation between the k-points): 61 s on 4 vCPUs (Intel Xeon)."]}}